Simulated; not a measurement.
{"formula": "Yb2IrIn8", "space_group": "P4/mmm", "property": "optical response and colour of a metal", "method": {"name": "r²SCAN", "program": "dft", "known_error": "In our tests on 21 metals, its reflectance near 633 nm missed the measured one by 4 percentage points in the median, but by 19 to 28 in copper, TiN and AuAl₂, and in an earlier test by 38 in VN."}, "notes": ["The spectrum is that of independent particles, without local fields or spin–orbit coupling. The free electrons' damping isn't calculated, but taken as 0.1 eV. The transitions between bands are smeared by 0.1 eV, and their lifetimes, which would smooth peaks and dips, are left out.", "A reflectance is a flat surface's at normal incidence, and the colour is that of its mirror reflection in daylight. They and ε are means over polarisations. The film is free-standing and has that mean ε, and the sunlight is AM1.5G. The sphere is far smaller than the wavelength, and a value for a range is a mean over photon energy.", "Correlation, which makes the electrons of a narrow f band heavier, is left out, so the real plasma energies are probably lower. r²SCAN misplaces the f levels of Yb, so the transitions from or to them are unreliable.", "The lowest plasmon is taken as the first energy at which ε₁ rises through zero with an ε₂ under 2, or under 5 if that zero is sharp. The strongest peak of energy loss can lie far higher. Over 8 eV ε₁ often grazes zero, so the plasmon can be many eV wide, and another zero could have counted. Its energy hasn't been tested against measurement.", "The remaining notes are on the crystal's structure and ground state.", "r²SCAN binds trivalent Yb too weakly, by about 0.6 eV for each Yb atom beyond its usual error, and divalent YbCl₂ by 0.4, in our tests against measurement. It also puts Yb's filled 4f levels too high, which narrows the gap of a compound of divalent Yb or closes it."], "structure": {"cell": {"a": 4.617, "c": 12.083}, "sites": [["Yb", "2g", 0, 0, 0.3077], ["Ir", "1a", 0, 0, 0], ["In", "2e", 0, 0.5, 0.5], ["In", "2h", 0.5, 0.5, 0.3079], ["In", "4i", 0, 0.5, 0.124]], "relaxed_in": "r²SCAN", "starting_structure": "a calculated one from the Materials Project"}, "values": {"unscreened_plasma_energy_of_free_electrons_eV": 4.13, "least_unscreened_plasma_energy_over_polarisations_eV": 3.22, "polarisation_of_plasmon_and_onset": "across c", "lowest_plasmon_eV": 12.1, "interband_onset_eV": null, "reflectance_percent": {"450 nm": 68, "550 nm": 69, "633 nm": 68, "650 nm": 68}, "permittivity_at_633_nm": {"ε1": -12, "ε2": 27}, "interband_ε2": {"0.5 eV": 68, "0.75 eV": 64, "1 eV": 53, "1.25 eV": 49, "1.5 eV": 39, "2 eV": 26, "3 eV": 9.7, "5 eV": 6.1}, "plasmonic_quality_−ε1/ε2_at_633_nm": 0.44, "colour_CIELAB": {"L*": 86, "a*": -1, "b*": 0, "C*": 1}, "sunlight_absorbed_by_an_opaque_piece_percent": 32, "daylight_through_a_10_nm_film_percent": 16, "width_of_hyperbolic_range_eV": 0.0, "absorption_of_a_small_sphere_in_water_um2_per_um3": {"400 to 700 nm": 14, "700 to 1350 nm": 3.3}, "mean_interband_ε2_from_800_to_2500_nm": 55}, "ground_state": {"method": "r²SCAN", "program": "dft", "energy_above_hull_meV_per_atom": 1, "magnetic_order": "none"}, "notes_on_the_results": {"notes": ["The free electrons' plasma energy is 4.13 eV (4.5 across c and 3.2 along c). The plasmon is given for light polarised across c, where the crystal conducts best. With the transitions between bands, the lowest plasmon lies at 12.10 eV, where that polarisation's ε₁ rises through zero and ε₂, with the free electrons' part, is 0.45.", "For light polarised across c, the ε₂ of the transitions between bands is already over 1 at 0.3 eV, the lowest energy that is looked at, so no onset is given. A clear window, in which it stays under 1 just above the plasmon, is looked for only where the plasmon lies under 5 eV.", "At 633 nm, depending on the polarisation, it reflects 69% across c and 65% along c, a contrast of 4 points.", "The absorption of a small sphere of it in water has no strong, clear peak between 0.5 and 5 eV, but rises to 88 μm² per μm³ by 5 eV. The sphere's plasmon needs ε₁ near −3.5 and a small ε₂.", "From 0.39 eV to 1.01 eV, ε₁ is negative for one polarisation and positive for another. But to count as hyperbolic it has to be larger in size than ε₂ in both, and no such range is 0.05 eV wide. Within that stretch it comes nearest at 0.85 eV, where ε is −8.4 + 61i across c and 10 + 73i along c.", "The remaining notes are on the crystal's structure and ground state.", "Spin–orbit coupling takes the ground state's density of states at the Fermi level from 0.37 to 0.51 per eV per atom."]}, "run_times": {"this_property": ["r²SCAN single point with independent-particle optics (11 atoms, 256 k-points, 88 empty bands): 28 min on 4 vCPUs (AMD EPYC)."]}}